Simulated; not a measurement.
{"formula": "CsCaBiO3", "space_group": "P2_1/m", "property": "refractive index and optical absorption", "method": {"name": "r²SCAN+rVV10 by independent particles, moved to HSE06's gap, without excitons, local fields, phonons or spin–orbit coupling", "program": "dft", "known_error": "In our tests on 54 crystals with direct gaps over 1.2 eV, it missed the refractive index measured below the gap by 3% on average, while Abbe numbers were about a quarter too high, and absorption near the edge was often only half the measured."}, "notes": ["If p, d or f levels of Bi form a band edge, spin–orbit coupling mixes them, which can shrink the spread between polarisations.", "The onsets share the error of HSE06's gap. In our tests on 150 semiconductors to which it gave 1 to 4 eV, HSE06 missed the measured gap by 0.3 eV on average, and was up to about 1 eV too narrow in ionic ones.", "Coordinates of k are in the reciprocal axes of the conventional cell.", "The remaining notes are on the crystal's structure and ground state.", "Without spin–orbit coupling, a wide gap in r²SCAN+rVV10 of an oxide of Bi is typically within about 10% of the measured edge of absorption."], "caution": "Some of these results are doubtful; see the notes after them.", "structure": {"cell": {"a": 6.195, "b": 4.588, "c": 9.334, "beta": 83.3}, "sites": [["Cs", "2e", 0.1668, 0.25, 0.3279], ["Ca", "2e", 0.7855, 0.25, 0.0104], ["Bi", "2e", 0.3344, 0.25, 0.732], ["O", "2e", 0.154, 0.25, 0.9373], ["O", "2e", 0.6305, 0.25, 0.8067], ["O", "2e", 0.6844, 0.25, 0.2523]], "relaxed_in": "r²SCAN+rVV10", "starting_structure": "a calculated one from the Alexandria database"}, "values": {"refractive_index_at_long_wavelengths": 1.95, "electronic_permittivity": 3.79, "refractive_index_at_589_nm": 2.02, "refractive_index_at_589_nm_by_polarisation": {"at 19° from c": 1.92, "at 25° from a": 1.96, "along b": 2.16}, "birefringence_at_long_wavelengths": 0.181, "birefringence_at_589_nm": 0.236, "abbe_number": 17, "onset_of_direct_absorption_at_1_per_μm_eV": 3.72, "onset_above_band_gap_eV": 0.27, "onset_of_direct_absorption_at_10_per_μm_eV": 3.8, "direct_absorption_at_589_nm_per_μm": 0, "efficiency_of_an_ideal_solar_cell_0.5_μm_thick_by_direct_absorption_percent": 0.5}, "ground_state": {"method": "r²SCAN+rVV10", "program": "dft", "energy_above_hull_meV_per_atom": 75, "magnetic_order": "none"}, "notes_on_the_results": {"notes": ["Every transition is moved up by 0.66 eV, which makes the least direct gap 3.72 eV, as in HSE06. The band gap in HSE06 is 3.45 eV, and without phonons nothing is absorbed between the two.", "The transition across r²SCAN+rVV10's least direct gap, at the zone-boundary point k = (0, 0.5, 0), is allowed: its Kane energy 2|p|²/m is 1.21 eV, as a mean over polarisations. Several states lie at each end, and the Kane energy is summed over those at one end.", "Some polarisation reaches 1 per μm at 3.72 eV, and at 4.10 eV all of them do, a spread of 0.38 eV. The first polarisation lies along b and the last at 27° from c, 90° apart.", "Up to 11 eV, the mean ε₂, smoothed by 0.1 eV, has 5 peaks, of which the lowest in energy and the most prominent are 1.6 at 4.0 eV, 3.0 at 4.7 eV, 4.4 at 5.3 eV and 4.5 at 7.3 eV.", "Spin–orbit coupling, which is left out, narrows the least direct gap by 0.16 eV, and may move the onsets by as much.", "The remaining notes are on the crystal's structure and ground state.", "The crystal's relaxation moved far from the starting structure."]}, "run_times": {"this_property": ["HSE06 single point with band energies (12 atoms, 36 k-points, bands at 5 k-points): 16 s on 16 vCPUs (Intel Xeon).", "r²SCAN+rVV10 single point with independent-particle optics (12 atoms, 60 k-points, 30-point k-mesh for the optics, 112 bands, k·p interpolation between the k-points): 91 s on 4 vCPUs (Intel Xeon).", "r²SCAN+rVV10 single point with independent-particle optics (12 atoms, 60 k-points, 1 k-point for the optics, 34 empty bands): 36 s on 4 vCPUs (Intel Xeon).", "Together these used 13 vCPU-minutes."]}}